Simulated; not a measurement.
{"formula": "SrTe", "space_group": "Fm-3m", "property": "relaxed structure and ground state", "method": {"name": "PBE", "program": "VASP 6.6.1", "in_general": "The crystal is relaxed with density functional theory in VASP, a plane-wave PAW code, using PBE, a GGA functional, with spin. DFT starts from a learned potential's guess (PET-MAD or PET-OMat) where that lies near the starting structure, and from the starting structure too where the guess goes far. A few collinear magnetic orders are tried wherever a moment survives, and the relaxation keeps the starting symmetry unless such an order lowers it. All this is at 0 K, for perfectly ordered crystals, without zero-point energy, spin–orbit coupling, a Hubbard U or long-range dispersion forces. VASP gives the energies, forces and stresses, and our own optimiser moves the atoms and the cell, with the stress corrected for the finite cutoff.", "caveats": ["Spin–orbit coupling, which is left out, may narrow this gap. In our tests on 257 tellurides, pooled over methods from PBE and r²SCAN to hybrids and G₀W₀, it took 0.2 eV off the gap in the median, and up to 0.6."]}, "values": {"volume_Å3_per_atom": 37.95, "density_g_per_cm3": 4.71, "formation_energy_eV_per_atom": -1.746, "band_gap_eV": 1.78, "least_direct_gap_eV": 2.49, "magnetic_order": "none"}, "structure": {"cell": {"a": 6.721}, "sites": [["Sr", "4a", 0, 0, 0], ["Te", "4b", 0.5, 0.5, 0.5]], "relaxed_in": "PBE", "starting_structure": "a calculated one from the Materials Project", "before_relaxation": {"space_group": "Fm-3m", "cell": {"a": 6.712}, "sites": [["Sr", "4a", 0, 0, 0], ["Te", "4b", 0.5, 0.5, 0.5]]}}, "notes_on_the_results": {"notes": ["Relaxed SrTe: space group Fm-3m, 2 atoms in the primitive cell, 37.95 Å³ per atom, 4.71 g/cm³", "Neighbours: Sr has 6 Te at 3.36 Å [SrTe₆ octahedron]. Te has 6 Sr at 3.36 Å.", "Formation energy: −1.746 eV per atom, from fcc Sr (space group Fm-3m) and trigonal Te (space group P3_121).", "Magnetism: no moments survive from a start with parallel spins.", "Band gap (PBE): 1.78 eV, indirect, from Γ to X. The least direct gap is 2.49 eV, at X. Spin–orbit coupling, which is left out, may narrow this gap. In our tests on 257 tellurides, pooled over methods from PBE and r²SCAN to hybrids and G₀W₀, it took 0.2 eV off the gap in the median, and up to 0.6."]}, "run_times": {"this_calculation": ["VASP, PBE single point (2 atoms, 4×4×4 k-mesh, spin-polarised, light settings): 8 s on 16 vCPUs (Intel Xeon).", "The learned potential PET-OMat, finite-difference Hessian to precondition DFT's relaxation, 2 runs (2 atoms): 8 to 10 s each on 4 vCPUs (AMD EPYC).", "VASP, PBE relaxation, 2 runs (2 atoms, 3 steps): 16 s (4×4×4 k-mesh) and 21 s (7×7×7 k-mesh) on 16 vCPUs.", "VASP, PBE single point with band energies (2 atoms, 5×5×5 k-mesh, bands at 66 k-points): 15 s on 16 vCPUs (AMD EPYC).", "Together these used 17 vCPU-minutes."]}}